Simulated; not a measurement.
{"formula": "Ti3Sn2O10", "space_group": "Cmm2", "property": "surface energy and band edges", "of": {"face": "(1 0 0)", "termination": "5 O, with Ti6Sn4O10 at 1.31 Å beneath it as cut"}, "method": {"name": "r²SCAN on a slab, with HSE06 for the band edges that are marked so", "program": "dft", "known_error": "In our tests on ten faces, ionisation energies were on average 0.4 eV off in HSE06 and 0.8 in r²SCAN, and up to 1.1 and 1.7 too low (MgO), and seven faces' affinities 0.3 and 0.4 eV off on average, and up to 0.9 and 1.2; the surface energy is untested."}, "notes": ["The band edges are the crystal's own, and leave out the face's states in the gap.", "The cut breaks 7.9 Ti–O (1.96 to 1.98 Å) and 2.0 Sn–O (2.04 Å) bonds per nm², for the two new faces together.", "The slab is bare and stoichiometric. A learned potential (PET-OMat) chose its cut and starting positions, from which r²SCAN relaxed it, with its middle held. A reconstruction may have been missed.", "The values leave out spin–orbit coupling.", "The remaining notes are on the crystal's structure and ground state.", "The gap in r²SCAN is typically 20 to 30% too narrow, by our tests."], "caution": "Some of these results are doubtful; see the notes after them.", "values": {"surface_energy_J_per_m2": 0.97, "ionisation_energy_eV": 7.81, "electron_affinity_eV": 5.61, "ionisation_energy_hse06_eV": 8.62, "electron_affinity_hse06_eV": 5.22, "gap_at_face_eV": 2.08, "filled_surface_states_above_valence_top_eV": 0.12, "tensile_surface_stress_averaged_over_directions_N_per_m": 1.0, "outer_atoms_move_out_from_slab_middle_A": {"O": 0.05}}, "structure": {"cell": {"a": 6.591, "b": 6.597, "c": 15.296}, "sites": [["Ti", "2a", 0, 0, 0], ["Ti", "2a", 0, 0, 0.192], ["Ti", "2a", 0, 0, 0.3916], ["Ti", "2a", 0, 0, 0.591], ["Ti", "2b", 0, 0.5, 0.0917], ["Ti", "2b", 0, 0.5, 0.6894], ["Sn", "2a", 0, 0, 0.791], ["Sn", "2b", 0, 0.5, 0.2893], ["Sn", "2b", 0, 0.5, 0.4926], ["Sn", "2b", 0, 0.5, 0.8946], ["O", "4d", 0.297, 0, 0.3909], ["O", "4d", 0.2999, 0, 0.1869], ["O", "4d", 0.2999, 0, 0.5951], ["O", "4d", 0.3011, 0, 0.9993], ["O", "4d", 0.3088, 0, 0.7879], ["O", "4e", 0, 0.1876, 0.2906], ["O", "4e", 0, 0.1877, 0.4907], ["O", "4e", 0, 0.1913, 0.8978], ["O", "4e", 0, 0.1941, 0.0935], ["O", "4e", 0, 0.1994, 0.6858]], "relaxed_in": "r²SCAN", "starting_structure": "a calculated one from the Materials Project", "slab": {"atoms": 180, "thickness_A": 19.8, "surface_cell": {"a": 6.6, "b": 15.3, "gamma": 90.0}}}, "ground_state": {"method": "r²SCAN", "program": "dft", "energy_above_hull_meV_per_atom": 36, "magnetic_order": "none"}, "notes_on_the_results": {"notes": ["The surface energy isn't converged with thickness: a thinner slab gives 0.85 J/m².", "The surface stress isn't converged with thickness: a thinner slab gives 1.9 N/m."]}, "run_times": {"this_property": ["The learned potential PET-OMat, first guess at the structure, which DFT may not use (30 atoms): 10 s on 4 vCPUs (Intel Xeon).", "The learned potential PET-OMat, screening and relaxations of candidate slabs, 3 runs (at most 128 atoms): from 1.7 min (1 face) to 9.6 min (13 faces) on 16 vCPUs, summing to 14 min.", "r²SCAN relaxation in a fixed cell, 6 runs (cell with vacuum): from 51 s (120 atoms, 6 k-points, 6 steps) to 3.6 min (150 atoms, 8 k-points, 10 steps) on 16 vCPUs, summing to 13 min.", "r²SCAN single point, 4 runs: from 42 s (30 atoms, 64 k-points) to 2.9 min (120 atoms, 8 k-points, cell with vacuum) on 4 vCPUs, summing to 7.2 min.", "r²SCAN single point, 9 runs (cell with vacuum): from 15 s (120 atoms, 2 k-points) to 2.8 min (150 atoms, 10 k-points) on 16 vCPUs, summing to 11 min.", "r²SCAN single point with band energies, 3 runs (cell with vacuum): from 4.5 min (150 atoms, 10 k-points, bands at 22 k-points) to 5.1 min (180 atoms, 8 k-points, bands at 14 k-points) on 16 vCPUs (AMD EPYC), summing to 14 min.", "r²SCAN single point with band energies, 2 runs (30 atoms, bands at 1 k-point): 22 s (36 k-points) and 22 s (32 k-points) on 4 vCPUs (AMD EPYC).", "HSE06 single point with band energies (30 atoms, 36 k-points, bands at 1 k-point): 46 s on 16 vCPUs (AMD EPYC).", "HSE06 single point, 3 runs (cell with vacuum): from 99 s (90 atoms, 3 k-points) to 1.9 min (120 atoms, 2 k-points) on 16 vCPUs, summing to 5.4 min.", "Together these used 16 vCPU-hours.", "These runs were for 3 cuts of its faces together."]}}